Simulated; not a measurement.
{"formula": "Al2S3", "space_group": "I4_1/amd", "property": "surface energy and band edges", "of": {"face": "(1 1 0)", "termination": "half a plane of Al3S6, with Al at 1.23 Å beneath it as cut"}, "method": {"name": "r²SCAN on a slab, with HSE06 for the band edges that are marked so", "program": "dft", "known_error": "In our tests on ten faces, ionisation energies were on average 0.4 eV off in HSE06 and 0.8 in r²SCAN, and up to 1.1 and 1.7 too low (MgO), and seven faces' affinities 0.3 and 0.4 eV off on average, and up to 0.9 and 1.2; the surface energy is untested."}, "notes": ["The band edges are the crystal's own, and leave out the face's states in the gap.", "The cut leaves half of one plane on each side, and a face that ends in a whole plane can have very different values.", "The cut breaks 12.1 Al–S (2.27 to 2.51 Å) bonds per nm², for the two new faces together.", "The slab is bare and stoichiometric. A learned potential (PET-OMat) chose its cut and starting positions, from which r²SCAN relaxed it, with its middle held. A reconstruction may have been missed.", "The remaining notes are on the crystal's structure and ground state.", "The gap in r²SCAN is typically 20 to 30% too narrow, by our tests."], "caution": "Some of these results are doubtful; see the notes after them.", "structure": {"origin_choice": 2, "cell": {"a": 7.049, "c": 29.966}, "sites": [["Al", "8c", 0, 0, 0], ["Al", "8e", 0, 0.25, 0.2047], ["Al", "16h", 0, 0.0204, 0.6683], ["S", "16h", 0, 0.0072, 0.7496], ["S", "16h", 0, 0.013, 0.078], ["S", "16h", 0, 0.0192, 0.4131]], "relaxed_in": "r²SCAN", "starting_structure": "a calculated one from the Materials Project", "slab": {"atoms": 200, "thickness_A": 24.9, "surface_cell": {"a": 9.97, "b": 15.79, "gamma": 108.4}}}, "values": {"surface_energy_J_per_m2": 0.42, "ionisation_energy_eV": 6.5, "electron_affinity_eV": 4.43, "ionisation_energy_hse06_eV": 6.89, "electron_affinity_hse06_eV": 4.31, "gap_at_face_eV": 1.87, "filled_surface_states_above_valence_top_eV": 0.2, "tensile_surface_stress_averaged_over_directions_N_per_m": 0.9, "outer_atoms_move_out_from_slab_middle_A": {"Al": -0.33, "S": {"least": -0.15, "greatest": 0.14}}}, "ground_state": {"method": "r²SCAN", "program": "dft", "energy_above_hull_meV_per_atom": 0, "magnetic_order": "none"}, "notes_on_the_results": {"notes": ["Relaxing forms new Al–S bonds of 2.44 Å in place of severed ones.", "It moves Al atoms by up to 2.1 Å, so the values are of a face that has rearranged, and may no longer end as it was cut.", "Another cut of this face gives 0.36 J/m²."]}, "run_times": {"this_property": ["The learned potential PET-OMat, first guess at the structure, which DFT may not use (40 atoms): 12 s on 4 vCPUs (AMD EPYC).", "The learned potential PET-OMat, screening and relaxations of candidate slabs, 4 runs: from 2.4 min (at most 128 atoms, 1 face) to 11 min (at most 128 atoms, 10 faces) on 16 vCPUs (AMD EPYC), summing to 22 min.", "r²SCAN relaxation in a fixed cell, 8 runs (cell with vacuum): from 12 s (40 atoms, 9 k-points, 4 steps) to 2.2 min (200 atoms, 4 k-points, 6 steps) on 16 vCPUs (AMD EPYC), summing to 10 min.", "r²SCAN single point, 5 runs (40 atoms): from 20 s (4 k-points, cell with vacuum) to 39 s (36 k-points) on 4 vCPUs (AMD EPYC), summing to 2.4 min.", "r²SCAN single point, 14 runs: from 12 s (40 atoms, 45 k-points) to 6.9 min (200 atoms, 24 k-points, cell with vacuum) on 16 vCPUs (AMD EPYC), summing to 23 min.", "r²SCAN single point with band energies, 4 runs (cell with vacuum): from 29 s (80 atoms, 9 k-points, bands at 10 k-points) to 5.3 min (200 atoms, 6 k-points, bands at 14 k-points) on 16 vCPUs (AMD EPYC), summing to 16 min.", "r²SCAN single point with band energies, 2 runs (40 atoms, bands at 1 k-point): 15 s (9 k-points) and 20 s (25 k-points) on 4 vCPUs (AMD EPYC).", "HSE06 single point with band energies (40 atoms, 25 k-points, bands at 1 k-point): 26 s on 32 vCPUs (AMD EPYC).", "HSE06 single point, 4 runs (cell with vacuum): from 25 s (40 atoms, 4 k-points) to 2.8 min (120 atoms, 2 k-points) on 16 vCPUs (AMD EPYC), summing to 8.3 min.", "Together these used 22 vCPU-hours.", "These runs were for 5 cuts of its faces together."]}}